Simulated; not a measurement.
{"formula": "BaCuSn2", "space_group": "Cmmm", "property": "relaxed structure and formation energy", "method": {"name": "r²SCAN", "program": "dft", "known_error": "On alloys and other crystals with few anions or none in our tests, it missed measured formation enthalpies by 0.05 eV per atom and volumes by 1.5% on average. Its competing phases and elements may have used any of our builds. Put on one zero, their energies agreed within 0.13 meV per atom in nine of ten, but about one magnetic run in fifty ended in another state."}, "notes": ["A learned potential took the relaxation's first steps, and DFT finished it. No distortion of lower symmetry was looked for, except any that an order of spins or orbitals brings, so the crystal may be unstable against one.", "The values with spin–orbit coupling rest on a further run, with no atom moved. All the others leave it out.", "The hull is built from a list of measured and predicted phases of these elements, in the same method. Most of those were relaxed by a learned potential and then loosely by DFT, which in a few left the potential's cell as it was.", "In our tests the cohesive energies of 22 transition metals missed by 0.4 eV per atom on average, and a compound carries its elements' errors in proportion.", "The states at the Fermi level are averaged over about 0.1 eV.", "A label such as Sn1 counts that element's sites, in the structure's order.", "The formation energy is relative to bcc Ba, fcc Cu and grey Sn.", "r²SCAN puts grey tin, the reference for Sn, about 0.1 eV per atom too far below white tin, the metal (against the real difference in Mehl et al., arXiv:2010.07168). So a metal's formation energy can be about 0.1 eV too high for each Sn atom, as our fit to measured intermetallics also finds, with a wide scatter. That changes its energy above the hull only where elemental Sn is a competing phase."], "values": {"formation_energy_eV_per_atom": -0.452, "energy_above_hull_meV_per_atom": 70, "cohesive_energy_eV_per_atom": 3.57, "band_gap_eV": 0.0, "states_at_fermi_level_per_eV_per_atom": 0.44, "unenhanced_sommerfeld_coefficient_mJ_per_K2_per_mol_of_atoms": 1.03, "density_g_per_cm3": 6.57, "volume_Å3_per_atom": 27.71, "magnetic_order": "none", "formation_energy_with_spin_orbit_eV_per_atom": -0.454, "band_gap_with_spin_orbit_eV": 0.0, "states_at_fermi_level_with_spin_orbit_per_eV_per_atom": 0.43, "dimensions_of_bonding": 3, "is_polar": false, "nearest_neighbours_Å": {"Cu–Sn": 2.63, "Ba–Sn": 3.59}, "neighbours": {"Ba": "10 Sn at 3.59 to 3.82 Å and 4 Cu at 3.65 Å", "Cu": "5 Sn (1 at 2.63, 2 at 2.70 and 2 at 2.84 Å), 1 Cu at 2.83 Å and 4 Ba at 3.65 Å", "Sn1": "4 Cu at 2.84 Å, 4 Sn at 3.37 Å and 4 Ba at 3.64 Å", "Sn2": "4 Cu at 2.70 Å, 4 Sn at 3.37 Å and 4 Ba at 3.74 Å", "Sn3": "1 Cu at 2.63 Å, 2 Sn at 2.86 Å and 6 Ba (4 at 3.59 and 2 at 3.82 Å)"}, "lowest_mixture_of_other_formulas": [{"formula": "BaSn2", "space_group": "P-3m1", "share_of_atoms": 0.75, "formation_energy_eV_per_atom": -0.696, "structure_is_from": "the Materials Project"}, {"formula": "Cu", "share_of_atoms": 0.25}], "energy_above_that_mixture_meV_per_atom": 70}, "structure": {"cell": {"a": 4.609, "b": 19.567, "c": 4.917}, "sites": [["Ba", "4i", 0, 0.3561, 0], ["Cu", "4j", 0, 0.0723, 0.5], ["Sn", "2a", 0, 0, 0], ["Sn", "2c", 0.5, 0, 0.5], ["Sn", "4j", 0, 0.2069, 0.5]], "relaxed_in": "r²SCAN", "before_relaxation": {"source": "a calculated one from the Alexandria database", "space_group": "Cmmm", "cell": {"a": 4.724, "b": 19.654, "c": 4.891}, "sites": [["Ba", "4i", 0, 0.3568, 0], ["Cu", "4j", 0, 0.0724, 0.5], ["Sn", "2a", 0, 0, 0], ["Sn", "2c", 0.5, 0, 0.5], ["Sn", "4j", 0, 0.2072, 0.5]]}}, "notes_on_the_results": {"notes": ["Another structure of this formula, one from the Materials Project in space group Cmcm, lies 44 meV per atom below the crystal. That structure has a formation energy of −0.496 eV per atom and 27.5 Å³ per atom, and is listed with 8 atoms in its primitive cell. On its own mesh of k-points, that structure's gap is zero in r²SCAN. The Materials Project or the COD lists a sample in that space group.", "No moments survive from a start with parallel spins."]}, "run_times": {"relaxation_and_ground_state": ["The learned potential PET-MAD, first guess at the structure, which DFT may not use (8 atoms): 11 s on 4 vCPUs (AMD EPYC).", "r²SCAN single point, 4 runs (8 atoms): from 14 s (450 k-points) to 36 s (189 k-points, spin-polarised, light settings) on 4 vCPUs, summing to 86 s.", "r²SCAN relaxation, 2 runs (8 atoms): 14 s (160 k-points, 6 steps) and 26 s (450 k-points, 5 steps) on 16 vCPUs (Intel Xeon).", "r²SCAN single point with band energies (8 atoms, 216 k-points, bands at 202 k-points): 26 s on 16 vCPUs (Intel Xeon).", "r²SCAN single point with density of states (8 atoms, 100 k-points, 800-point k-mesh for the density of states): 13 s on 16 vCPUs (Intel Xeon).", "r²SCAN+SOC single point with density of states (8 atoms, 100 k-points, 800-point k-mesh for the density of states): 53 s on 16 vCPUs (Intel Xeon).", "Together these used 42 vCPU-minutes."]}}